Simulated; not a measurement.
{"formula": "Ba3Ta2VO9", "space_group": "P-3m1", "property": "surface energy and band edges", "of": {"face": "(0 1 -1 1)", "terminations": ["Ta2VO6, with Ba3O3 at 2.05 Å beneath it as cut", "Ba3O3, with Ta2VO6 at 2.05 Å beneath it as cut"]}, "method": {"name": "r²SCAN+U (U = 1 eV on V) on a slab, with HSE06 for the band edges that are marked so", "program": "dft", "known_error": "Magnets with a gap are untested, and on ten faces of other crystals ionisation energies were on average 0.8 eV too low in r²SCAN and 0.4 eV off in HSE06, and up to 1.7 and 1.1 too low. No slab in those tests had a U."}, "notes": ["The slab was started in the crystal's magnetic order, and no other was tried at the face.", "The moments are sizes, for each element's outermost atoms, however deep those lie. Each is within a sphere whose radius is about 0.4 of its atom's shortest bond, so a change in that bond at the face changes the value by that alone.", "The cut breaks 23.9 Ba–O (2.88 to 2.92 Å), 4.0 Ta–O (1.93 to 2.08 Å) and 2.0 V–O (2.13 Å) bonds per nm², for the two new faces together.", "The slab's two sides differ, so its energy and stress are their means, and any pair of numbers is in the order of the terminations.", "With a U, the d or f electrons at a face may have several states, and no other was sought.", "The slab is bare and stoichiometric. A learned potential (PET-OMat) chose its cut and starting positions, from which r²SCAN+U relaxed it, with its middle held. A reconstruction may have been missed.", "The values leave out spin–orbit coupling.", "The remaining notes are on the crystal's structure and ground state.", "In our tests on oxides, the gap in r²SCAN with a U missed measured ones by 0.5 eV on average, and was about as often too wide as too narrow.", "r²SCAN+U can choose the wrong magnetic order, or give one to a crystal that really has none."], "caution": "Some of these results are doubtful; see the notes after them.", "values": {"mean_surface_energy_J_per_m2": 1.29, "ionisation_energy_eV": [3.71, 1.26], "electron_affinity_eV": [2.42, -0.04], "ionisation_energy_hse06_eV": [4.04, 1.62], "electron_affinity_hse06_eV": [2.09, -0.33], "mean_tensile_surface_stress_averaged_over_directions_N_per_m": 1.9, "outer_atoms_move_out_from_slab_middle_A": [{"Ta": -0.13, "O": -0.02, "V": -0.04}, {"O": 0.0, "Ba": -0.1}], "moment_within_spheres_of_topmost_atoms_μB": [{"V": 2.15}, {"V": 2.09}], "their_moment_within_spheres_in_the_crystal_μB": [{"V": 2.1}, {"V": 2.1}]}, "structure": {"cell": {"a": 5.782, "c": 7.11}, "sites": [["Ba", "1a", 0, 0, 0], ["Ba", "2d", "1/3", "2/3", 0.3376], ["Ta", "2d", "1/3", "2/3", 0.8248], ["V", "1b", 0, 0, 0.5], ["O", "3e", 0.5, 0, 0], ["O", "6i", 0.1719, 0.8281, 0.6756]], "relaxed_in": "r²SCAN+U (U = 1 eV on V)", "starting_structure": "a calculated one from the Alexandria database", "slab": {"atoms": 150, "thickness_A": 20.5, "surface_cell": {"a": 9.16, "b": 11.56, "gamma": 71.6}}}, "ground_state": {"method": "r²SCAN+U", "program": "dft", "energy_above_hull_meV_per_atom": 0, "magnetic_order": "antiferromagnetic"}, "notes_on_the_results": {"notes": ["The ionisation energy lies outside the usual range, so it may be wrong.", "The remaining notes are on the crystal's structure and ground state.", "A non-collinear magnetic order, of which none was calculated, is likely to be lower."]}, "run_times": {"this_property": ["The learned potential PET-OMat, first guess at the structure, which DFT may not use (30 atoms): 13 s on 4 vCPUs (AMD EPYC).", "The learned potential PET-OMat, screening and relaxations of candidate slabs, 4 runs: from 64 s (at most 96 atoms, 1 face) to 4.7 min (at most 200 atoms, 4 faces) on 16 vCPUs (AMD EPYC), summing to 10 min.", "r²SCAN+U relaxation in a fixed cell, 6 runs (spin-polarised, cell with vacuum): from 1.7 min (90 atoms, 4 k-points, 6 steps) to 12 min (150 atoms, 6 k-points, 6 steps) on 16 vCPUs, summing to 30 min.", "r²SCAN+U single point, 14 runs (spin-polarised): from 9 s (30 atoms, 40 k-points) to 6.0 min (150 atoms, 12 k-points, cell with vacuum) on 16 vCPUs, summing to 30 min.", "r²SCAN+U single point with band energies, 4 runs (spin-polarised): from 7 s (30 atoms, 18 k-points, bands at 1 k-point) to 16 min (150 atoms, 12 k-points, bands at 14 k-points, cell with vacuum) on 16 vCPUs, summing to 31 min.", "HSE06 single point with band energies (30 atoms, 18 k-points, bands at 7 k-points, spin-polarised): 1.7 min on 16 vCPUs (Intel Xeon).", "HSE06 single point, 3 runs (spin-polarised, cell with vacuum): from 2.7 min (60 atoms, 3 k-points) to 7.5 min (60 atoms, 6 k-points) on 16 vCPUs, summing to 16 min.", "Together these used 32 vCPU-hours.", "These runs were for 3 cuts of its faces together."]}}